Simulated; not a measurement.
{"material": "Fd-3m HfMo₂(110) on P2₁/c MoO₂(10-1)", "family": "joints between two conductors", "design": {"substrate": "MoO2", "film": "HfMo2", "fit": 1}, "method": "One abrupt interface between two stoichiometric slabs in vacuum, at 0 K, with the film strained to the substrate. Indices are on the axes of each space group's standard setting. Each crystal was relaxed beforehand in r²SCAN+rVV10 in VASP. The learned potential PET-MAD ranked its faces and endings, and with D3 chose the arrangement, and but for magnetic metals and some other magnets set the film's thinning and inner displacements and each slab's far face, which DFT holds as they are. r²SCAN+rVV10 in our DFT code (PAW, 480 eV, dipole correction) relaxed up to 6 Å on each side of the interface, and the same atoms of each slab alone, for up to three pairs of endings. The values are those of the pair with the highest work of separation less the cost of its two cuts, which is the potential's less what the bare slabs gain in DFT.", "check_against_measurements": {"summary": "The works were compared with published values for 30 pairs. The 6 pairs of solid elements, whose values rest on estimated surface energies, were 0.27 J/m² off (root mean square), but the 24 of a metal on a carbide, nitride or boride, mostly measured as liquid drops and then raised by 28% (the median by which the solid metals' calculated surface energies exceed their liquids' measured surface tensions), were 1.3 J/m² too high on average, and their differences hardly beat predicting none (1.15 against 1.26 J/m²). The work functions of 41 faces, nearly all of elements, were 0.31 eV off, and 0.11 eV too low on average. Works between other compounds, and the distance, are unchecked. About a fifth of the library was added after this comparison: most of its magnets, ordered alloys and semimetals, every crystal of over 24 atoms, and those with Pr, Nd or a noble gas.", "properties": {"work of separation": {"bar": "missed, with an error in a change of 1.18 J/m², against a bar of 0.45 and 1.44 for predicting no change", "least_change_taken_as_resolved": "1.45 J/m²"}, "contact potential": {"bar": "missed, with an error in a change of 0.41 eV, against a bar of 0.30 and 0.82 for predicting no change", "least_change_taken_as_resolved": "0.45 eV"}}}, "warnings": ["MoO₂ is taken to have no magnetic order, and so has no spin here, whether or not r²SCAN would give it a moment.", "Nothing tests how far the two crystals would react in time, or whether this interface could be grown. Other faces, endings or oxygen contents can give very different values."], "caution": "Some of these results are doubtful; see the notes after them.", "substrate": {"formula": "MoO2", "space_group": "P2_1/c", "lattice_lengths_A": [5.534, 4.865, 5.636], "face": "(10-1)", "cells_in_the_ending": 1, "outer_planes_before_relaxing": "O₂, Mo₂ at 1.1 Å, O₂ at 2.2 Å, O₂ at 2.5 Å (the cut goes through a plane of O₃, and leaves it partly filled, with O₂)", "on_the_relaxed_bare_face": "each element's outermost atom lies at a depth of 0.0 Å for O and 1.2 Å for Mo", "bare_work_function_eV": 4.83}, "film": {"formula": "HfMo2", "space_group": "Fd-3m", "lattice_lengths_A": [7.535, 7.535, 7.535], "face": "(110)", "cells_in_the_ending": 1, "outer_planes_before_relaxing": "Hf₂Mo₂, Mo₂ at 1.3 Å, Hf₂Mo₂ at 2.7 Å", "on_the_relaxed_bare_face": "each element's outermost atom lies at a depth of 0.0 Å for Mo and 0.1 Å for Hf", "note": "The lattice lengths are the unstrained crystal's, and the bare levels the strained film's.", "bare_work_function_eV": 4.12}, "fit": "2 cells of HfMo₂(110) on 3 of MoO₂(10-1), with [1-10] along [101], in 81.3 Å² and 150 atoms; the film is strained by +4.5% and −3.1% in the plane and −0.4% along its normal", "values": {"work_of_separation_J_per_m2": 3.57, "shortest_distance_across_A": 2.06, "contact_potential_eV": -0.7}, "standard_errors": {}, "definitions": {"work_of_separation_J_per_m2": "The energy to part the interface into two relaxed slabs, with the film still strained.", "shortest_distance_across_A": "The shortest distance between an atom of the substrate and one of the film.", "contact_potential_eV": "The film's work function less the substrate's, on the bare faces that join."}, "search": ["the learned potential PET-MAD, with D3's dispersion, relaxed 32 placings of 3 pairs of endings, and has a work of separation of 3.24 J/m² for this one", "MoO₂ ends, before relaxing and in one cell of its face, in O₂, Mo₂ at 1.1 Å, O₂ at 2.2 Å, O₂ at 2.5 Å (the cut goes through a plane of O₃, and leaves it partly filled, with O₂)", "HfMo₂ ends, before relaxing and in one cell of its face, in Hf₂Mo₂, Mo₂ at 1.3 Å, Hf₂Mo₂ at 2.7 Å"], "other_endings": ["in the same DFT with HfMo₂ ending in Mo, Hf₂Mo₂ at 1.3 Å, Mo₂ at 2.7 Å (the cut goes through a plane of Mo₂, and leaves it partly filled, with Mo), which ranks 0.14 J/m² behind: contact potential −0.71 eV and work of separation 3.46 J/m², with a bare work function of 4.12 eV for HfMo₂ and Mo–O nearest across (its joined cell's furthest atom, of Mo, moved 1.77 Å; less sure, for a rearranged joined cell and a rearranged bare slab)", "in the same DFT with HfMo₂ ending in Mo₂, Hf₂Mo₂ at 1.3 Å, Mo₂ at 2.7 Å, which ranks 0.38 J/m² behind: contact potential −1.07 eV and work of separation 3.20 J/m², with a bare work function of 3.76 eV for HfMo₂ and Mo–O nearest across (its joined cell's furthest atom, of O, moved 1.54 Å; less sure, for a rearranged joined cell, a rearranged bare slab and the start of a reaction or of mixing)"], "bonding": "shortest distance across 2.06 Å (Mo–O, the film's atom first); contacts within 1.17 times their covalent radii and 0.7 Å of both atoms' shortest: Mo–O 7.4 per nm² at 2.06–2.44 Å, Hf–O 11.1 per nm² at 2.09–2.21 Å, Hf–Mo 2.5 per nm² at 2.61–2.68 Å, Mo–Mo 4.9 per nm² at 2.75–3.19 Å", "structure": {"cell_A": [[0.0, 5.569, 0.0], [-14.595, 0.0, 0.0], [0.0, 0.0, 38.4]], "symbols": "O O Mo Mo O O O O Mo Mo O O O O Mo Mo O O O O Mo Mo O O O O Mo Mo O O O O Mo Mo O O O O Mo Mo O O O O Mo Mo O O O O Mo Mo O O O O Mo Mo O O O O Mo Mo O O O O Mo Mo O O O O Mo Mo O O O O Mo Mo O O O O Mo Mo O O Mo Mo Hf Hf Mo Mo Mo Mo Hf Hf Mo Mo Mo Mo Hf Hf Mo Mo Mo Mo Hf Hf Mo Mo Mo Mo Hf Hf Mo Mo Mo Mo Hf Hf Mo Mo Mo Mo Hf Hf Mo Mo Mo Mo Hf Hf Mo Mo Mo Mo Hf Hf Mo Mo Mo Mo Hf Hf Mo Mo", "substrate_atoms": 90, "positions_from_the_learned_potential_A": [[-7.23, 3.88, 6.76], [-6.73, 1.2, 7.06], [-7.28, 5.24, 8.08], [-7.23, 2.65, 8.23], [-8.39, 1.17, 8.95], [-8.43, 3.98, 9.12], [-5.94, 5.32, 9.38], [-5.86, 2.63, 9.5], [-9.72, 1.04, 10.49], [-4.91, 4.14, 10.61], [-8.76, 2.56, 11.47], [-8.65, 5.42, 11.63], [-6.24, 1.2, 11.81], [-6.33, 4.05, 11.96], [-7.34, 2.47, 12.87], [-7.26, 0.0, 13.03], [-8.31, 4.01, 13.86], [-8.43, 1.27, 14.01], [-5.99, 2.62, 14.27], [-5.87, 5.48, 14.4], [-9.69, 3.9, 15.28], [-4.88, 1.42, 15.39], [-8.71, 5.39, 16.32], [-8.53, 2.7, 16.29], [-6.27, 4.05, 16.75], [-6.15, 1.14, 16.87], [-7.41, 5.35, 17.86], [-7.24, 2.59, 17.64], [-6.8, 1.19, 19.27], [-8.82, 2.81, 18.84], [-2.36, 3.88, 6.76], [-1.86, 1.2, 7.06], [-2.42, 5.24, 8.08], [-2.36, 2.65, 8.23], [-3.52, 1.17, 8.95], [-3.56, 3.98, 9.12], [-1.08, 5.32, 9.38], [-1.0, 2.63, 9.5], [-4.85, 1.04, 10.49], [-0.04, 4.14, 10.61], [-3.9, 2.56, 11.47], [-3.78, 5.42, 11.63], [-1.38, 1.2, 11.81], [-1.46, 4.05, 11.96], [-2.47, 2.47, 12.87], [-2.39, 0.0, 13.03], [-3.45, 4.0, 13.88], [-3.54, 1.27, 14.02], [-1.1, 2.65, 14.29], [-0.99, 5.49, 14.44], [-4.85, 3.92, 15.28], [-14.59, 1.47, 15.46], [-3.84, 5.41, 16.25], [-3.77, 2.72, 16.38], [-1.26, 4.09, 16.8], [-1.38, 1.37, 16.93], [-2.48, 5.38, 17.7], [-2.49, 2.88, 17.85], [-3.75, 1.3, 18.56], [-3.9, 4.22, 18.66], [-12.09, 3.88, 6.76], [-11.59, 1.2, 7.06], [-12.15, 5.24, 8.08], [-12.09, 2.65, 8.23], [-13.25, 1.17, 8.95], [-13.29, 3.98, 9.12], [-10.81, 5.32, 9.38], [-10.73, 2.63, 9.5], [-14.59, 1.04, 10.49], [-9.77, 4.14, 10.61], [-13.63, 2.56, 11.47], [-13.51, 5.42, 11.63], [-11.11, 1.2, 11.81], [-11.19, 4.05, 11.96], [-12.2, 2.47, 12.87], [-12.12, 0.0, 13.03], [-13.16, 4.0, 13.88], [-13.28, 1.29, 14.02], [-10.86, 2.59, 14.3], [-10.76, 5.48, 14.46], [-14.5, 3.91, 15.32], [-9.73, 1.4, 15.41], [-13.55, 5.47, 16.25], [-13.36, 2.71, 16.41], [-10.96, 4.05, 16.78], [-10.8, 1.38, 17.25], [-12.12, 5.41, 17.62], [-12.04, 2.93, 18.06], [-13.38, 1.41, 18.67], [-13.54, 4.23, 18.65], [-7.98, 0.07, 31.64], [-4.3, 2.86, 31.64], [-5.22, 0.08, 30.46], [-7.06, 2.86, 30.46], [-9.79, 4.25, 30.53], [-9.79, 1.46, 30.52], [-4.35, 2.86, 29.18], [-7.94, 0.07, 29.18], [-8.88, 2.86, 27.88], [-10.7, 0.08, 27.88], [-6.14, 1.46, 27.86], [-6.14, 4.25, 27.86], [-7.97, 0.07, 26.55], [-4.32, 2.86, 26.55], [-5.24, 0.07, 25.23], [-7.05, 2.86, 25.23], [-9.8, 4.25, 25.23], [-9.8, 1.46, 25.23], [-4.33, 2.86, 23.97], [-7.99, 0.09, 23.8], [-8.95, 2.87, 22.58], [-10.67, 0.07, 22.5], [-6.17, 1.47, 22.58], [-6.16, 4.32, 22.59], [-8.01, 0.16, 20.9], [-4.32, 2.86, 21.44], [-5.06, 0.04, 19.77], [-7.15, 3.09, 20.24], [-9.89, 4.28, 19.78], [-10.1, 1.34, 19.42], [-0.68, 0.07, 31.64], [-11.6, 2.86, 31.64], [-12.52, 0.08, 30.46], [-14.36, 2.86, 30.46], [-2.49, 4.25, 30.53], [-2.49, 1.46, 30.52], [-11.65, 2.86, 29.18], [-0.64, 0.07, 29.18], [-1.58, 2.86, 27.88], [-3.41, 0.08, 27.88], [-13.44, 1.46, 27.86], [-13.44, 4.25, 27.86], [-0.67, 0.07, 26.55], [-11.62, 2.86, 26.55], [-12.54, 0.07, 25.23], [-14.35, 2.86, 25.23], [-2.5, 4.25, 25.23], [-2.5, 1.46, 25.23], [-11.6, 2.85, 23.89], [-0.66, 0.07, 23.97], [-1.57, 2.84, 22.69], [-3.4, 0.08, 22.64], [-13.42, 1.46, 22.6], [-13.43, 4.2, 22.62], [-0.71, 0.04, 21.41], [-11.54, 2.79, 21.15], [-12.71, 5.55, 20.15], [-14.38, 2.77, 19.92], [-2.45, 4.2, 20.18], [-2.48, 1.44, 20.15]], "relaxed_positions_A": [[-7.23, 3.88, 6.76], [-6.73, 1.2, 7.06], [-7.28, 5.24, 8.08], [-7.23, 2.65, 8.23], [-8.39, 1.17, 8.95], [-8.43, 3.98, 9.12], [-5.94, 5.32, 9.38], [-5.86, 2.63, 9.5], [-9.72, 1.04, 10.49], [-4.91, 4.14, 10.61], [-8.76, 2.56, 11.47], [-8.65, 5.42, 11.63], [-6.24, 1.2, 11.81], [-6.33, 4.05, 11.96], [-7.34, 2.47, 12.87], [-7.26, 0.0, 13.03], [-8.29, 4.0, 13.89], [-8.42, 1.28, 14.03], [-5.96, 2.62, 14.23], [-5.84, 5.48, 14.38], [-9.7, 3.9, 15.29], [-4.88, 1.43, 15.39], [-8.73, 5.43, 16.34], [-8.58, 2.7, 16.35], [-6.3, 4.01, 16.68], [-6.24, 1.17, 16.79], [-7.4, 5.37, 17.77], [-7.23, 2.64, 17.68], [-6.8, 1.2, 19.22], [-8.79, 2.96, 18.92], [-2.36, 3.88, 6.76], [-1.86, 1.2, 7.06], [-2.42, 5.24, 8.08], [-2.36, 2.65, 8.23], [-3.52, 1.17, 8.95], [-3.56, 3.98, 9.12], [-1.08, 5.32, 9.38], [-1.0, 2.63, 9.5], [-4.85, 1.04, 10.49], [-0.04, 4.14, 10.61], [-3.9, 2.56, 11.47], [-3.78, 5.42, 11.63], [-1.38, 1.2, 11.81], [-1.46, 4.05, 11.96], [-2.47, 2.47, 12.87], [-2.39, 0.0, 13.03], [-3.43, 3.99, 13.89], [-3.52, 1.28, 14.04], [-1.09, 2.65, 14.29], [-0.98, 5.5, 14.44], [-4.85, 3.93, 15.27], [-14.61, 1.48, 15.48], [-3.9, 5.41, 16.3], [-3.79, 2.71, 16.4], [-1.28, 4.09, 16.79], [-1.41, 1.39, 16.9], [-2.47, 5.39, 17.72], [-2.51, 2.93, 17.83], [-3.7, 1.32, 18.61], [-3.89, 4.3, 18.75], [-12.09, 3.88, 6.76], [-11.59, 1.2, 7.06], [-12.15, 5.24, 8.08], [-12.09, 2.65, 8.23], [-13.25, 1.17, 8.95], [-13.29, 3.98, 9.12], [-10.81, 5.32, 9.38], [-10.73, 2.63, 9.5], [-14.59, 1.04, 10.49], [-9.77, 4.14, 10.61], [-13.63, 2.56, 11.47], [-13.51, 5.42, 11.63], [-11.11, 1.2, 11.81], [-11.19, 4.05, 11.96], [-12.2, 2.47, 12.87], [-12.12, 0.0, 13.03], [-13.15, 3.99, 13.89], [-13.26, 1.29, 14.04], [-10.84, 2.61, 14.28], [-10.74, 5.48, 14.46], [-14.52, 3.93, 15.33], [-9.74, 1.42, 15.42], [-13.58, 5.49, 16.28], [-13.37, 2.73, 16.45], [-10.96, 4.09, 16.8], [-10.86, 1.42, 17.2], [-12.13, 5.44, 17.63], [-12.05, 2.98, 18.06], [-13.36, 1.44, 18.7], [-13.54, 4.28, 18.71], [-7.95, 0.15, 31.74], [-4.27, 2.94, 31.74], [-5.19, 0.16, 30.56], [-7.03, 2.94, 30.56], [-9.76, 4.33, 30.62], [-9.76, 1.54, 30.62], [-4.32, 2.94, 29.28], [-7.91, 0.16, 29.28], [-8.85, 2.94, 27.98], [-10.67, 0.16, 27.98], [-6.11, 1.55, 27.96], [-6.11, 4.33, 27.95], [-7.94, 0.16, 26.65], [-4.29, 2.94, 26.65], [-5.21, 0.15, 25.33], [-7.02, 2.94, 25.33], [-9.76, 4.33, 25.33], [-9.77, 1.54, 25.32], [-4.31, 2.94, 24.03], [-7.97, 0.16, 23.92], [-8.9, 2.96, 22.69], [-10.66, 0.14, 22.6], [-6.14, 1.53, 22.66], [-6.13, 4.4, 22.65], [-8.03, 0.19, 21.06], [-4.32, 2.93, 21.46], [-5.04, 0.15, 19.89], [-7.17, 3.08, 20.32], [-9.84, 4.41, 19.94], [-10.13, 1.44, 19.41], [-0.65, 0.15, 31.74], [-11.57, 2.94, 31.74], [-12.49, 0.16, 30.56], [-14.33, 2.94, 30.56], [-2.46, 4.33, 30.62], [-2.46, 1.54, 30.62], [-11.62, 2.94, 29.28], [-0.61, 0.16, 29.28], [-1.55, 2.94, 27.98], [-3.38, 0.16, 27.98], [-13.41, 1.55, 27.96], [-13.41, 4.33, 27.95], [-0.64, 0.16, 26.65], [-11.59, 2.94, 26.65], [-12.5, 0.15, 25.33], [-14.32, 2.94, 25.33], [-2.47, 4.33, 25.33], [-2.47, 1.54, 25.32], [-11.57, 2.93, 23.98], [-0.62, 0.14, 24.05], [-1.54, 2.92, 22.74], [-3.39, 0.15, 22.7], [-13.39, 1.53, 22.65], [-13.4, 4.26, 22.68], [-0.68, 0.1, 21.47], [-11.53, 2.87, 21.21], [-12.67, 5.6, 20.18], [-14.31, 2.81, 19.99], [-2.41, 4.26, 20.26], [-2.42, 1.54, 20.21]], "largest_force_eV_per_A": 0.068}, "notes_on_the_results": {"warnings": ["The joined cell has rearranged, moving an atom of O in MoO₂ by 1.5 Å, and another search could end elsewhere.", "The crystals have begun to react or mix, and the values include that. These atoms have lost at least half of their shortest bonds to their own crystal, and are bonded to the other: 1 O of MoO₂ (from Mo to Mo).", "Alone, the slab of MoO₂ has rearranged, moving an atom of O by 1.2 Å. Its bare levels are that slab's, and the work is measured against it."]}, "run_times": ["structure search with the learned potential PET-MAD and D3 (150 atoms): 607 s on 16 vCPUs (AMD EPYC).", "r²SCAN+rVV10 relaxation of a slab in our DFT code, 7 runs (60 to 150 atoms): 195 to 2,001 s each on 16 vCPUs (AMD EPYC, Intel Xeon).", "r²SCAN+rVV10 single point of a slab in our DFT code, 7 runs (60 to 150 atoms): 60 to 899 s each on 16 vCPUs (AMD EPYC, Intel Xeon)."]}